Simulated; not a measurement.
{"formula": "CoO", "space_group": "Fm-3m", "property": "the optical frequencies, with the atoms that move in each", "method": {"name": "lattice dynamics at Γ, starting from the crystal as relaxed in r²SCAN+D3", "program": "our DFT code", "run_in": "r²SCAN+D3", "as_run": ["Our DFT code calculated the vibrations at Γ from displacements in r²SCAN+D3, for the relaxed crystal, in its magnetic order and averaged over that order's domains."], "in_general": "The harmonic frequencies at the zone centre of the primitive cell are calculated in the ground state's own method and magnetic order, for a metal or an insulator. They leave out the longitudinal shift, anharmonicity and the rest of the zone, so they can't show that a crystal is stable. Against 15 or more crystals' measurements, r²SCAN's and HSE06's highest frequency was typically 2 or 3% off, more if soft. Our DFT code gives the force constants, or VASP the forces on displaced atoms, from which our own scripts take them. The scripts impose the crystal's symmetry and the acoustic sum rule, and find the modes."}, "notes": ["Our DFT code calculated the vibrations at Γ from displacements in r²SCAN+D3, for the relaxed crystal, in its magnetic order and averaged over that order's domains."], "caution": "Some of these results are doubtful; see the notes after them.", "structure": {"cell": {"a": 4.253}, "sites": [["Co", "4a", 0, 0, 0], ["O", "4b", 0.5, 0.5, 0.5]], "relaxed_in": "r²SCAN+D3", "starting_structure": "a measured one from the Crystallography Open Database"}, "values": {"lowest_optical_vibration_at_Γ_in_cm⁻¹": 335, "highest_vibration_at_Γ_without_the_longitudinal_shift_in_cm⁻¹": 335}, "notes_on_the_results": {"notes": ["Optical vibrations at Γ in cm⁻¹: 335 (×3). Its kinetic energy is 79% O and 21% Co. In a polar crystal these are the transverse frequencies.", "Each element's frequency in cm⁻¹, if one of its atoms moved in every primitive cell, all in step, with the other atoms held, as a root mean square over sites and directions: Co 155 and O 297. That leaves out the forces between an atom and its own copies, the nearest 3.0 Å away, so an atom that moved alone could be far faster. The root mean square of all the frequencies at Γ, with the three acoustic ones as zero, is 237 cm⁻¹."], "on_the_method": {"caveats": ["D3's coefficients change steeply with this crystal's size, which may have given it a false cell, energy, modulus or magnetic order."]}}, "run_times": {"this_calculation": ["Our DFT code, r²SCAN+D3 finite-difference Γ-point phonons with their ground state, with its SCF unconverged (4 atoms, 500 k-points, spin-polarised): 50 s on 16 vCPUs (Intel Xeon).", "Our DFT code, r²SCAN+D3 finite-difference Γ-point phonons with their ground state (4 atoms, 500 k-points, spin-polarised): 59 s on 16 vCPUs (Intel Xeon).", "Together these used 29 vCPU-minutes."]}}